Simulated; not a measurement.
{"formula": "Ca2Mg3Pt2", "space_group": "C2/m", "property": "optical response and colour of a metal", "method": {"name": "r²SCAN", "program": "dft", "known_error": "In our tests on 21 metals, its reflectance near 633 nm missed the measured one by 4 percentage points in the median, but by 19 to 28 in copper, TiN and AuAl₂, and in an earlier test by 38 in VN."}, "notes": ["The spectrum is that of independent particles, without local fields or spin–orbit coupling. The free electrons' damping isn't calculated, but taken as 0.1 eV. The transitions between bands are smeared by 0.1 eV, and their lifetimes, which would smooth peaks and dips, are left out.", "A reflectance is a flat surface's at normal incidence, and the colour is that of its mirror reflection in daylight. They and ε are means over polarisations. The film is free-standing and has that mean ε, and the sunlight is AM1.5G. The sphere is far smaller than the wavelength, and a value for a range is a mean over photon energy.", "The lowest plasmon is taken as the first energy at which ε₁ rises through zero with an ε₂ under 2, or under 5 if that zero is sharp. The strongest peak of energy loss can lie far higher. Over 8 eV ε₁ often grazes zero, so the plasmon can be many eV wide, and another zero could have counted. Its energy hasn't been tested against measurement."], "values": {"unscreened_plasma_energy_of_free_electrons_eV": 4.61, "least_unscreened_plasma_energy_over_polarisations_eV": 4.14, "polarisation_of_plasmon_and_onset": "in the direction in which the crystal conducts best", "lowest_plasmon_eV": 9.11, "interband_onset_eV": null, "reflectance_percent": {"450 nm": 47, "550 nm": 69, "633 nm": 73, "650 nm": 73}, "permittivity_at_633_nm": {"ε1": -13, "ε2": 10}, "interband_ε2": {"0.5 eV": 65, "0.75 eV": 38, "1 eV": 33, "1.25 eV": 30, "1.5 eV": 22, "2 eV": 9.2, "3 eV": 6.1, "5 eV": 4.1}, "plasmonic_quality_−ε1/ε2_at_633_nm": 1.3, "colour_CIELAB": {"L*": 86, "a*": -2, "b*": 18, "C*": 18}, "sunlight_absorbed_by_an_opaque_piece_percent": 32, "daylight_through_a_10_nm_film_percent": 44, "width_of_hyperbolic_range_eV": 0.0, "absorption_of_a_small_sphere_in_water_um2_per_um3": {"400 to 700 nm": 33, "700 to 1350 nm": 4.6}, "mean_interband_ε2_from_800_to_2500_nm": 35}, "structure": {"cell": {"a": 10.523, "b": 4.239, "c": 7.614, "beta": 113.48}, "sites": [["Ca", "4i", 0.3539, 0, 0.2059], ["Mg", "2a", 0, 0, 0], ["Mg", "4i", 0.141, 0, 0.4374], ["Pt", "4i", 0.3552, 0, 0.7904]], "relaxed_in": "r²SCAN", "starting_structure": "a calculated one from the Alexandria database"}, "ground_state": {"method": "r²SCAN", "program": "dft", "energy_above_hull_meV_per_atom": 26, "magnetic_order": "none"}, "notes_on_the_results": {"notes": ["The free electrons' plasma energy is 4.61 eV (4.8 at 52° from a, 4.8 along b and 4.1 at 29° from c). The plasmon is given for light polarised in the direction in which the crystal conducts best. With the transitions between bands, the lowest plasmon lies at 9.11 eV, where that polarisation's ε₁ rises through zero and ε₂, with the free electrons' part, is 1.3.", "For light polarised in the direction in which the crystal conducts best, the ε₂ of the transitions between bands is already over 1 at 0.3 eV, the lowest energy that is looked at, so no onset is given. A clear window, in which it stays under 1 just above the plasmon, is looked for only where the plasmon lies under 5 eV.", "At 633 nm, by axis, ε is −15 + 10i along b, −14 + 9.1i at 41° from c and −9.2 + 11i at 18° from a. Depending on the polarisation, the reflectance runs from 65 to 78%, a contrast of 13 points.", "The absorption of a small sphere of it in water has no strong, clear peak between 0.5 and 5 eV, but rises to 96 μm² per μm³ by 5 eV. The sphere's plasmon needs ε₁ near −3.5 and a small ε₂.", "From 2.98 eV to 4.56 eV, ε₁ is negative for one polarisation and positive for another. But to count as hyperbolic it has to be larger in size than ε₂ in both, and no such range is 0.05 eV wide. Within that stretch it comes nearest at 3.84 eV, where ε is −2.7 + 4.6i along b and 0.59 + 5.8i at 19° from a."]}, "run_times": {"this_property": ["r²SCAN single point with independent-particle optics (7 atoms, 400 k-points, 200-point k-mesh for the optics, 109 bands, k·p interpolation between the k-points): 97 s on 4 vCPUs (AMD EPYC)."]}}